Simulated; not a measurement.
{"formula": "B13C2", "space_group": "R-3m", "property": "dilute substitutional solute", "of": {"solute": "Nb"}, "method": {"name": "r²SCAN supercell, relaxed in a fixed cell and corrected for its strain", "program": "dft", "known_error": "In pure non-magnetic metals, plain r²SCAN missed 22 measured heats of solution by 0.13 eV on average and up to 0.5, 32 changes of volume by 0.6 Å³ and up to 3.8, with transition metals' the worst, and 18 bindings with a vacancy by 0.07 eV and up to 0.2, and all three heats at saturation were 0.3 to 0.7 eV too high; no compound was checked."}, "notes": ["One atom of Nb took the place of one of C or B in a supercell of 105 atoms that repeats every 9.5 Å, and the atoms were relaxed in the fixed cell. Each of four unlike sites was calculated.", "No site between the atoms was calculated. Each relaxation kept its starting symmetry, so a lower form with less would have been missed. Zero-point motion and the entropy of vibrations are left out.", "An element's sites are numbered in the order in which the structure lists them."], "structure": {"cell": {"a": 5.646, "c": 12.091}, "sites": [["B", "3a", 0, 0, 0], ["B", "18h", 0.1054, 0.8946, 0.3868], ["B", "18h", 0.1616, 0.8384, 0.1418], ["C", "6c", 0, 0, 0.1189]], "relaxed_in": "r²SCAN", "starting_structure": "a calculated one from the Materials Project"}, "values": {"replaces": "C", "heat_of_solution_from_its_element_eV": -2.16, "chemical_potential_of_the_replaced_atom_for_that_heat_from_its_element_eV": -0.69, "heat_of_solution_at_saturation_eV": 0.28, "change_of_volume_Å3_per_solute_atom": 4.5}, "ground_state": {"method": "r²SCAN", "program": "dft", "energy_above_hull_meV_per_atom": 0, "magnetic_order": "none"}, "notes_on_the_results": {"notes": ["Its heat of solution on C is −2.16 eV, counted from bcc Nb (space group Im-3m), so dissolving it gives off heat. That is for the growth of the host that favours the solute most, with a chemical potential, counted from the element at 0 K, of −0.69 eV for C, in equilibrium with elemental B. It would be −0.35 eV on B1, 0.54 eV on B2 and 1.31 eV on B3, in the growth that favours each. So those differences aren't site preferences. In a growth in which the host is poorest in C, the Nb prefers the site of C to that of B1 by 1.83 eV. In a growth in which the host is poorest in B, the Nb prefers the site of C to that of B1 by 1.68 eV. At saturation the heat on C is 0.28 eV, with chemical potentials, counted from the elements at 0 K, of −2.44 eV for Nb and −0.69 eV for C, in equilibrium with elemental B and solid Nb₅B₁₂ from our own calculations. That heat depends on how stable solid Nb₅B₁₂ really is, for which only a predicted structure was used. The higher that is, the less dissolves.", "Relaxing moves the nearest atoms: 4 B by between 0.53 Å inwards and 0.11 Å outwards. By the cell's stress and the host's bulk modulus, each atom of Nb would swell the crystal by 4.5 Å³, or 61% of a mean atom's volume. For the fixed cell's strain, 0.01 eV has been taken off its energy there. For so large a misfit, larger cells changed the heats by up to 0.2 eV in our tests. The Nb has next to no moment."]}, "run_times": {"this_property": ["Choice of a supercell: 1 s on 16 vCPUs (AMD EPYC).", "r²SCAN single point, 11 runs: from 25 s (15 atoms, 1,232 k-points) to 4.5 min (105 atoms, 176 k-points) on 16 vCPUs (AMD EPYC), summing to 15 min.", "r²SCAN relaxation in a fixed cell, 8 runs (105 atoms, 3×3×3 k-mesh): from 17 s (5 steps) to 2.4 min (19 steps) on 16 vCPUs (AMD EPYC), summing to 10 min.", "Together these used 6.7 vCPU-hours.", "Its runs, timed or not, include those on the perfect crystal, but not any shared ones behind its elements' energies and its competing phases."]}}